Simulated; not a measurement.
{"formula": "La2PdAu", "space_group": "P2_1/m", "property": "orbital make-up of the electronic states", "method": {"name": "r²SCAN, with Löwdin's projections of the states", "program": "our DFT code", "known_error": "In our tests on 61 crystals, our DFT code and VASP agreed within 0.05 eV on a centre and 1 point on a share nine times in ten, but another choice of orbitals often changes a share by 10 to 60% of itself, and typically moves a centre by 0.1 eV, or by 0.3 for an early metal's d and 0.7 for a metal's p."}, "notes": ["Our DFT code projects the states on free atoms' orbitals, made orthogonal by Löwdin's method, and our own script averages over energy, so counts and shares are approximate.", "A shell's centre is the mean energy of the middle 80% of its filled states, over all its element's atoms, and its marks are the means around their 10% and 90% points. Its count includes its share of the bonds, so a formally empty shell has one too.", "Energies are from the Fermi level, and states are counted down to −12 eV, or −17 for La 5d. A shell may have gaps between its marks, so its centre is a mean and needn't be a level. Weight in a distant band can pull a mark far out, and the centre too.", "Densities of states are of both spins, and are converged to about 5%, except beside narrow peaks and in dips. Those at the Fermi level are averaged over about 0.1 eV, so beside a steep edge they take in its tail.", "The rest of the states lies in shells that aren't named, such as most elements' outer s, or in no orbital, as between the atoms. Most metals' empty p shells aren't projected on, so their neighbours' counts and shares take in part of that weight.", "The d shell of La is wide enough to take in part of the neighbours' states, so its weight in the filled states and at the Fermi level can be too high.", "The f shell of La is empty in the free atom, so its count is mixed in from other states, and its weight in the filled states and at the Fermi level depends much on the projection.", "These states are calculated without spin–orbit coupling, which would split Au 5d."], "values": {"filled_shells": {"La 5d": {"electrons_per_atom": 2.1, "centre_eV": -2.11, "lower_mark_eV": -5.2, "upper_mark_eV": -0.2}, "La 4f": {"electrons_per_atom": 0.2, "centre_eV": -2.17, "lower_mark_eV": -5.2, "upper_mark_eV": -0.1}, "Pd 4d": {"electrons_per_atom": 9.2, "centre_eV": -3.2, "lower_mark_eV": -3.9, "upper_mark_eV": -2.8}, "Au 5d": {"electrons_per_atom": 9.5, "centre_eV": -5.18, "lower_mark_eV": -5.4, "upper_mark_eV": -4.5}}, "states_at_the_fermi_level_per_eV_per_atom": 0.9, "mean_states_per_eV_per_atom_in_ranges_from_the_fermi_level": {"−1.5 to 0 eV": 0.5, "−0.3 to 0 eV": 0.86, "0 to 0.3 eV": 0.82, "0 to 1.5 eV": 1.2}, "shares_at_the_fermi_level_percent": {"La 5d": 67, "La 4f": 7, "Pd 4d": 3, "Au 5d": 2, "the rest": 22}, "states_at_the_fermi_level_per_eV_per_atom_of_its_element": {"La 5d": 1.21, "La 4f": 0.12, "Pd 4d": 0.11, "Au 5d": 0.054}}, "structure": {"cell": {"a": 6.075, "b": 4.684, "c": 7.996, "beta": 110.05}, "sites": [["La", "2e", 0.2266, 0.25, 0.4356], ["La", "2e", 0.2342, 0.25, 0.9275], ["Pd", "2e", 0.6738, 0.25, 0.2943], ["Au", "2e", 0.6764, 0.25, 0.7932]], "relaxed_in": "r²SCAN", "starting_structure": "a calculated one from the Alexandria database"}, "ground_state": {"method": "r²SCAN", "program": "our DFT code", "energy_above_hull_meV_per_atom": 8, "magnetic_order": "none"}, "notes_on_the_results": {"notes": ["Within 1.5 eV of the Fermi level the density of states, per eV and atom and averaged over about 0.1 eV, is highest (1.94) at +1.25 eV. Within 1.5 eV of the Fermi level it is lowest (0.066) at the lower end of that range."]}, "run_times": {"this_property": ["Our DFT code, r²SCAN single point with density of states (8 atoms, 240 k-points, 1,512-point k-mesh for the density of states): 43 s on 16 vCPUs (AMD EPYC)."]}}